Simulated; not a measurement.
{"material": "amorphous SiO₂/largely crystalline HfO₂ with an oxide layer of 50% Eu and 50% Nb", "family": "dipole layers between amorphous silica and largely crystalline hafnia", "design": {"dopant": "Eu", "codopant": "Nb", "share": 50}, "added_cations_1e14_per_cm2": {"Eu": 3.63, "Nb": 3.63}, "method": "Learned potentials made this structure. NEP89 quenched the two films, and PET-MAD relaxed them, and then, with every mass set to 25 u, melted the middle of the stack at 5000 K, held it at 3200 K for 4.5 ps, cooled it to 1400 K in 9 ps and then to 100 K, and relaxed it. r²SCAN in VASP at 420 eV (PAW, Γ point, dipole correction) then relaxed it for up to 12 steps, towards 0.12 eV/Å. Atoms tagged 0 stayed where the potentials put them, and those tagged 2 moved as one body. A threshold shift is the vacuum step of a blank, which is the same stack with a layer of HfO₂, less this stack's. The learned potential is poor for open 4f shells, so it melted Y in place of Eu, and only the DFT relaxation tells the two apart. There Eu is trivalent, with its 4f electrons held in the core, so their levels are left out of the gap. Our DFT code has no PAW file of Eu, Gd or Yb with 4f in the core, so VASP calculated these cells. The undoped ones are our DFT code's.", "check_against_measurements": "This method missed its check: for six elements, differences between mean shifts were 0.32 V off, where 0.25 was allowed and predicting no change gives 0.44. That supports a large change's direction, and not its size. The other quantities are unchecked. No measured shift was compared for Eu. No measured shift was compared for Nb.", "limits": "There is no silicon channel, gate metal or fixed charge, and the layer was put at the interface by hand. The potentials have no explicit long-range electrostatics. PET-MAD's energies favour large dipoles more than r²SCAN's do, so it probably exaggerates differences between layers. The slab's free faces can set its gap. The melt's height is fixed by an assumed volume for each oxide, which the added thickness mostly repeats.", "note": "This is one small glass. Its step scatters from glass to glass by 0.6 to 1.2 V, depending on the layer, so only the mean of many is a prediction. A state's shares are of its weight inside VASP's PAW spheres, and another division would give other shares.", "zero_of_the_shifts": "The blank only adds HfO₂ to HfO₂, which should shift nothing, yet its vacuum step lies 0.26 ± 0.05 V from that of the stack with no layer, for an unknown cause. So the zero of these shifts is unsure by about that much, and those from the blank were mostly more negative than the measured ones. This layer's mean shift is negative from the blank and positive from the stack with no layer, so the calculation doesn't show which way it moves a threshold.", "threshold_shift_of_all_cells_V": {"mean": -0.213, "standard_error": 0.067, "cells": 127, "mean_from_the_stack_with_no_layer": 0.052}, "r2SCAN": {"vacuum_step_hafnia_less_silica_eV": -1.036, "slab_gap_eV": 3.127, "highest_filled_state_shares": {"O": 0.93, "Si": 0.0, "Hf": 0.05, "Eu": 0.01, "Nb": 0.01}, "lowest_empty_state_shares": {"O": 0.13, "Si": 0.0, "Hf": 0.05, "Eu": 0.01, "Nb": 0.81}, "threshold_shift_V": -0.019, "largest_force_left_eV_per_angstrom": 0.321, "dopants": {"Eu": {"effective_coordination_number": 5.9, "oxygen_bond_angstrom": 2.31, "share_of_its_oxygens_on_Si": 0.25, "share_of_its_oxygens_on_Hf": 0.65}, "Nb": {"effective_coordination_number": 5.59, "oxygen_bond_angstrom": 2.011, "share_of_its_oxygens_on_Si": 0.05, "share_of_its_oxygens_on_Hf": 0.82}}, "Si_O_Si_bridges": 45, "oxygens_on_one_Si": 6, "O_O_bonds": 0}, "structure_from_the_learned_potentials": {"cell_angstrom": [10.5, 10.5, 30.0], "elements": "O Si O O O Si Si Si Si O O Si O O Si O O Si O O O Si O O O O O Si Si Si O O O O O Si O Si O Si O O O Si Si O O O Si Si O O Si O Si O O O O O O Si O O Si O O O O O O Si Hf O O Hf O Hf O Hf O O Hf O Hf O O O O O Hf Hf Hf O O Hf O O O Hf O Hf O Hf O O O O Hf Hf Hf Hf O Hf O O O Hf O O O O O Hf O Hf O O O O Hf O O O O Hf O O O O O Hf O O O O O Eu Nb Eu O Nb O O Eu Nb O O Nb Eu O O O O O O O O", "tags": "000101101000011110101101111000110100010111000001100111101000011001010111222211211122221111112221221122221111221112222112212122111112211121222211111111111111111111111111", "positions_angstrom": [[9.705, 2.914, 5.52], [5.353, 4.503, 6.93], [2.316, 9.972, 6.044], [9.46, 8.928, 20.762], [0.91, 6.389, 7.86], [0.327, 7.304, 11.25], [4.967, 10.357, 11.955], [0.956, 6.766, 6.261], [3.042, 6.206, 14.381], [6.154, 0.969, 8.126], [7.594, 1.298, 5.958], [10.492, 2.656, 8.67], [0.578, 3.699, 7.574], [7.421, 8.653, 10.621], [4.82, 2.67, 11.108], [1.481, 7.356, 10.122], [2.2, 10.106, 10.369], [9.18, 1.547, 6.296], [5.178, 10.092, 10.358], [6.654, 5.392, 6.551], [3.785, 3.708, 11.731], [2.007, 9.771, 11.95], [1.204, 1.643, 9.048], [1.033, 0.398, 12.621], [7.818, 7.586, 13.06], [5.092, 1.472, 12.171], [1.248, 3.617, 12.022], [7.882, 5.614, 7.557], [3.874, 9.891, 6.581], [2.011, 6.292, 9.046], [0.124, 6.192, 12.344], [6.716, 6.171, 10.344], [5.508, 2.968, 6.414], [2.749, 5.823, 12.785], [10.183, 0.298, 5.947], [0.75, 9.684, 6.51], [4.953, 0.424, 5.878], [7.88, 7.286, 9.877], [9.308, 1.839, 7.895], [2.47, 4.637, 11.673], [10.132, 0.035, 10.381], [6.161, 3.569, 10.797], [0.666, 5.363, 5.438], [6.073, 1.426, 6.56], [3.725, 6.947, 6.743], [9.153, 5.271, 6.712], [5.13, 4.514, 8.552], [2.289, 5.033, 10.066], [10.184, 3.342, 11.714], [10.303, 4.247, 6.253], [4.221, 5.457, 6.286], [9.977, 3.337, 10.087], [0.978, 0.093, 9.446], [8.811, 9.962, 12.575], [6.353, 4.709, 9.674], [3.804, 10.355, 8.145], [9.596, 1.881, 12.279], [2.442, 7.147, 5.807], [4.506, 8.368, 6.506], [0.769, 9.697, 8.143], [0.193, 8.203, 6.044], [7.559, 8.923, 12.244], [6.181, 9.642, 12.722], [7.91, 7.113, 8.207], [4.909, 0.551, 9.095], [0.932, 8.557, 12.142], [7.689, 4.542, 8.778], [4.346, 1.951, 9.73], [3.37, 6.848, 8.34], [3.529, 9.776, 12.502], [9.433, 7.21, 10.361], [10.022, 0.339, 11.975], [0.892, 6.47, 24.124], [0.884, 2.468, 22.556], [0.892, 4.993, 22.74], [4.39, 1.216, 24.136], [2.306, 1.033, 20.136], [0.8, 7.415, 16.758], [2.642, 5.32, 24.556], [0.838, 2.262, 20.518], [2.65, 3.505, 20.922], [7.573, 4.316, 14.707], [6.14, 3.88, 23.03], [6.142, 0.068, 24.562], [0.889, 1.213, 24.135], [7.888, 10.247, 22.741], [6.129, 8.826, 20.871], [6.282, 1.088, 20.587], [7.993, 0.632, 18.893], [4.377, 0.185, 19.774], [2.761, 9.91, 18.776], [4.266, 2.026, 20.567], [7.891, 6.469, 24.126], [4.387, 7.717, 22.548], [0.89, 10.248, 22.734], [0.959, 7.461, 20.431], [2.639, 2.51, 24.51], [7.886, 2.47, 22.55], [9.972, 3.481, 16.642], [4.639, 7.577, 16.763], [6.143, 7.759, 24.504], [7.89, 1.218, 24.134], [4.391, 10.244, 22.747], [2.64, 3.878, 23.034], [9.612, 3.594, 20.902], [2.76, 8.779, 20.85], [6.228, 6.265, 16.19], [0.134, 0.822, 18.045], [6.14, 9.131, 23.032], [9.64, 9.134, 23.02], [4.398, 7.452, 20.374], [4.377, 2.198, 17.006], [7.697, 8.721, 18.871], [4.391, 6.464, 24.131], [2.634, 7.762, 24.501], [9.633, 2.514, 24.512], [7.886, 7.719, 22.541], [7.821, 7.536, 17.031], [4.498, 6.072, 18.466], [9.642, 5.324, 24.554], [4.39, 4.993, 22.741], [2.557, 8.342, 17.188], [9.641, 7.765, 24.491], [6.103, 4.682, 19.154], [4.387, 2.466, 22.551], [2.639, 9.13, 23.026], [5.191, 2.599, 15.232], [0.911, 9.048, 19.177], [9.675, 6.402, 20.406], [6.119, 6.259, 20.556], [7.85, 7.401, 20.443], [9.642, 0.07, 24.552], [6.141, 5.318, 24.554], [2.617, 6.312, 20.405], [0.854, 3.38, 18.856], [8.014, 2.167, 20.436], [2.636, 0.068, 24.555], [7.73, 6.15, 18.543], [7.89, 4.997, 22.738], [0.893, 7.719, 22.537], [6.137, 2.51, 24.505], [9.639, 3.882, 23.035], [6.027, 3.591, 20.899], [0.865, 6.222, 18.311], [9.334, 4.105, 12.866], [4.093, 5.018, 14.844], [5.659, 0.778, 17.677], [9.586, 4.736, 18.82], [9.556, 9.963, 18.999], [9.056, 6.096, 13.797], [9.662, 8.745, 17.387], [5.828, 4.414, 15.411], [7.78, 3.504, 18.974], [9.361, 6.762, 15.905], [9.239, 2.772, 14.638], [0.946, 2.236, 16.932], [2.563, 3.336, 16.864], [0.518, 1.637, 15.265], [6.161, 10.219, 19.125], [2.662, 4.699, 18.873], [9.759, 1.005, 20.524], [1.63, 6.33, 15.241], [3.894, 7.503, 14.878], [6.255, 8.71, 16.666], [4.378, 3.172, 18.93], [2.838, 0.838, 17.338], [4.603, 8.661, 18.685], [5.819, 3.904, 17.209]]}, "structure_after_r2SCAN": {"cell_angstrom": [10.5, 10.5, 30.0], "elements": "O Si O O O Si Si Si Si O O Si O O Si O O Si O O O Si O O O O O Si Si Si O O O O O Si O Si O Si O O O Si Si O O O Si Si O O Si O Si O O O O O O Si O O Si O O O O O O Si Hf O O Hf O Hf O Hf O O Hf O Hf O O O O O Hf Hf Hf O O Hf O O O Hf O Hf O Hf O O O O Hf Hf Hf Hf O Hf O O O Hf O O O O O Hf O Hf O O O O Hf O O O O Hf O O O O O Hf O O O O O Eu Nb Eu O Nb O O Eu Nb O O Nb Eu O O O O O O O O", "tags": "000101101000011110101101111000110100010111000001100111101000011001010111222211211122221111112221221122221111221112222112212122111112211121222211111111111111111111111111", "positions_angstrom": [[9.705, 2.914, 5.52], [5.353, 4.503, 6.93], [2.316, 9.972, 6.044], [8.521, 8.592, 20.12], [0.91, 6.389, 7.86], [0.281, 7.306, 11.156], [4.956, 10.404, 11.968], [0.956, 6.766, 6.261], [2.07, 6.396, 14.075], [6.154, 0.969, 8.126], [7.594, 1.298, 5.958], [10.492, 2.656, 8.67], [0.578, 3.699, 7.574], [7.284, 8.618, 10.684], [4.762, 2.699, 11.081], [1.515, 7.351, 10.122], [2.19, 10.065, 10.394], [9.18, 1.547, 6.296], [5.178, 10.119, 10.378], [6.654, 5.392, 6.551], [3.641, 3.686, 11.666], [1.997, 9.709, 11.979], [1.204, 1.643, 9.048], [0.982, 0.328, 12.606], [7.694, 7.591, 13.173], [5.137, 1.528, 12.157], [1.045, 3.488, 11.959], [7.882, 5.614, 7.557], [3.874, 9.891, 6.581], [2.011, 6.292, 9.046], [-0.121, 6.031, 11.985], [6.758, 6.17, 10.354], [5.508, 2.968, 6.414], [2.384, 5.722, 12.602], [10.183, 0.298, 5.947], [0.75, 9.684, 6.51], [4.953, 0.424, 5.878], [7.861, 7.343, 9.862], [9.308, 1.839, 7.895], [2.246, 4.5, 11.537], [10.138, -0.07, 10.362], [6.089, 3.618, 10.813], [0.666, 5.363, 5.438], [6.073, 1.426, 6.56], [3.725, 6.947, 6.743], [9.153, 5.271, 6.712], [5.13, 4.514, 8.552], [2.146, 4.931, 9.95], [9.982, 3.26, 11.609], [10.303, 4.247, 6.253], [4.221, 5.457, 6.286], [9.876, 3.357, 9.996], [0.987, 0.077, 9.453], [8.785, 9.866, 12.556], [6.353, 4.725, 9.672], [3.804, 10.355, 8.145], [9.432, 1.762, 12.048], [2.442, 7.147, 5.807], [4.506, 8.368, 6.506], [0.769, 9.697, 8.143], [0.193, 8.203, 6.044], [7.486, 8.894, 12.291], [6.184, 9.746, 12.782], [7.91, 7.113, 8.207], [4.909, 0.551, 9.095], [0.958, 8.434, 12.173], [7.689, 4.542, 8.778], [4.317, 1.948, 9.718], [3.37, 6.848, 8.34], [3.524, 9.85, 12.518], [9.428, 7.516, 10.256], [9.987, 0.245, 11.952], [-0.154, 6.097, 23.371], [-0.162, 2.095, 21.803], [-0.154, 4.62, 21.987], [3.344, 0.843, 23.383], [1.296, 0.69, 19.558], [-0.252, 7.446, 16.399], [1.596, 4.946, 23.803], [-0.219, 1.948, 19.746], [1.597, 3.165, 20.153], [6.482, 3.972, 14.036], [5.094, 3.506, 22.277], [5.096, -0.305, 23.81], [-0.157, 0.84, 23.383], [6.842, 9.874, 21.989], [5.09, 8.467, 20.123], [5.255, 0.775, 19.726], [6.996, 0.392, 18.026], [3.357, 0.016, 18.792], [1.676, 9.64, 18.134], [3.265, 1.732, 19.803], [6.845, 6.096, 23.374], [3.341, 7.344, 21.796], [-0.156, 9.875, 21.982], [-0.068, 7.05, 19.71], [1.593, 2.137, 23.758], [6.84, 2.096, 21.798], [8.976, 3.195, 15.812], [3.638, 7.34, 16.16], [5.097, 7.386, 23.751], [6.844, 0.845, 23.382], [3.345, 9.871, 21.994], [1.594, 3.504, 22.282], [8.594, 3.207, 20.192], [1.69, 8.492, 20.037], [5.375, 6.252, 15.405], [-0.64, 0.502, 17.632], [5.094, 8.758, 22.279], [8.593, 8.761, 22.268], [3.404, 7.139, 19.673], [3.289, 2.047, 16.233], [6.841, 8.44, 18.242], [3.345, 6.091, 23.378], [1.588, 7.389, 23.748], [8.587, 2.14, 23.759], [6.84, 7.346, 21.788], [6.866, 7.359, 16.402], [3.55, 5.826, 17.86], [8.595, 4.951, 23.801], [3.344, 4.62, 21.988], [1.61, 8.165, 16.582], [8.595, 7.391, 23.738], [5.094, 4.418, 18.486], [3.341, 2.092, 21.798], [1.593, 8.757, 22.274], [3.771, 2.771, 14.432], [-0.204, 8.538, 18.297], [8.616, 6.097, 19.607], [5.098, 5.897, 19.946], [6.791, 7.053, 19.749], [8.596, -0.304, 23.799], [5.095, 4.945, 23.802], [1.634, 5.997, 19.793], [-0.218, 3.079, 18.084], [6.94, 1.898, 19.68], [1.59, -0.306, 23.802], [6.555, 5.939, 17.858], [6.844, 4.623, 21.986], [-0.153, 7.345, 21.785], [5.091, 2.137, 23.752], [8.592, 3.508, 22.282], [4.993, 3.232, 20.16], [-0.016, 5.997, 17.734], [8.92, 3.94, 12.61], [2.914, 5.446, 15.153], [4.68, 0.633, 16.712], [8.536, 4.564, 17.712], [8.516, 9.706, 18.451], [8.921, 5.878, 13.639], [8.572, 8.682, 16.484], [4.81, 4.382, 14.777], [6.761, 3.277, 18.26], [8.525, 6.192, 15.875], [8.078, 2.33, 14.01], [-0.014, 1.845, 16.278], [1.492, 3.089, 16.083], [-0.662, 1.041, 14.748], [5.107, 9.944, 18.105], [1.641, 4.44, 18.154], [8.648, 0.664, 19.859], [0.493, 6.543, 14.612], [2.896, 7.765, 14.323], [5.261, 8.592, 16.307], [3.388, 2.902, 18.153], [1.815, 0.649, 16.643], [3.544, 8.378, 18.022], [4.924, 3.702, 16.485]]}, "run_times": ["melt and quench of 2 cells with the learned potential PET-MAD, 64 runs (168 atoms): 2,501 to 6,194 s each on 4 vCPUs (AMD EPYC, Intel Xeon).", "r²SCAN relaxation in VASP, 128 runs (168 atoms): 1,434 to 18,487 s each on 16 vCPUs (AMD EPYC, Intel Xeon).", "HSE06 single point in VASP, 4 runs (168 atoms): 1,682 to 2,807 s each on 16 vCPUs (AMD EPYC, Intel Xeon)."]}